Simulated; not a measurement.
{"formula": "Y5Mg4Zn", "space_group": "P4/mmm", "property": "Bader charges", "method": {"name": "r²SCAN, with Bader's analysis of the density", "program": "our DFT code", "known_error": "In our tests on over 100 crystals, our DFT code's and VASP's mean charges of an element differed by 0.01 e in the median, and by about 0.3 e at most, in perchlorates, where our DFT code's match a calculation with all the electrons."}, "notes": ["Sites are numbered by element in the order of the structure's list, and are given only where an element's atoms differ by 0.05 e or more.", "A Bader charge is not an oxidation state: in a salt it's usually smaller, and in an alloy it also counts how the atoms share the space.", "Our own script averages the atoms' charges, and gives any maximum of the density on a bond between two like atoms of a non-metal or metalloid to those atoms.", "Electrons between the atoms, as in an electride, count as an atom's unless the density has a maximum there."], "caution": "The crystal's structure or ground state is in some doubt; see the notes after the results.", "values": {"mean_charges_e": {"Y": 1.1, "Mg": -0.92, "Zn": -1.81}, "charges_of_unlike_sites_e": {"Y1": 0.99, "Y2": 0.99, "Y3": 1.26, "Mg1": -0.97, "Mg2": -0.87}, "mean_basin_volumes_Å3": {"Y": 22.5, "Mg": 30.5, "Zn": 32.0}}, "structure": {"cell": {"a": 3.724, "c": 19.22}, "sites": [["Y", "1a", 0, 0, 0], ["Y", "2g", 0, 0, 0.2061], ["Y", "2g", 0, 0, 0.4124], ["Mg", "2h", 0.5, 0.5, 0.1031], ["Mg", "2h", 0.5, 0.5, 0.3075], ["Zn", "1d", 0.5, 0.5, 0.5]], "relaxed_in": "r²SCAN", "starting_structure": "a calculated one from the Alexandria database"}, "ground_state": {"method": "r²SCAN", "program": "our DFT code", "energy_above_hull_meV_per_atom": 5, "magnetic_order": "ferromagnetic", "kind_of_order_is_decided_in_this_method": false}, "notes_on_the_results": {"notes": ["The remaining notes are on the crystal's structure and ground state.", "The magnetic order is undecided, since a rougher run with opposed spins, which are slight within the atomic spheres, ended near or below parallel spins and wasn't followed up. DFT often gives a metal weak moments that the real one lacks, so this one's may not be real."]}, "run_times": {"this_property": ["Our DFT code, r²SCAN single point with Bader charges (10 atoms, 507 k-points, spin-polarised): 25 s on 16 vCPUs (AMD EPYC)."]}}